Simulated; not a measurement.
{"subject": "a clean grain boundary", "material": "Au (fcc)", "boundary": "Σ9 (111)/(-1-15)[1-10] asymmetric tilt boundary", "method": "Plane-wave PAW DFT in our DFT code, at 0 K, without vibrations or spin–orbit coupling. The cell is a periodic bicrystal of 37 atoms, with two equivalent boundaries about 15 Å apart. r²SCAN relaxed its atoms (to 0.01 eV/Å, from a shaken start in place of the program's test for saddles) and its third vector, with the other two held at r²SCAN's bulk lattice. The boundary's energy is the bicrystal's excess over the perfect crystal, on the same k-points in the plane. The work of separation is the energy to part one boundary into two faces in the same repeat, so it has no plastic work and no larger reconstruction. The faces are as the cut leaves them, and may keep part of the boundary. r²SCAN relaxed the faces on a coarser mesh, and their energy is on the bicrystal's. The values in PBEsol and RPBE are single points on r²SCAN's structures, scaled evenly to each method's own bulk volume. The bicrystal's mesh has 208 k-points, a Gaussian smearing of 0.15 eV is extrapolated to none, and the smooth cutoff's middle is 450 eV in r²SCAN, 450 eV in PBEsol and 450 eV in RPBE. The search for lower electronic states was on for these energies.", "search": "Potentials only proposed the structures. 1,477 trials, many with annealing, varied the grains' slide and the boundary's number of atoms, in repeats of up to 3 coincidence cells. Most ran on the learned potential NEP89, and the learned potential PET-MAD ranked the best. The first two searches, which were independent, ended on the same energy. r²SCAN relaxed 3 candidates, and this is the lowest that ended soundly, or the simplest within 0.003 J/m² plus 0.7% of it. The cut is the weakest that the potential found among 15 flat and wavy ones, with the two weakest compared in r²SCAN.", "lab_check": "This sort missed its lab check, of clean boundaries in metals. The median of three of our higher-energy boundaries stood for a polycrystal. The energies were measured hot, and ours are at 0 K. Works of separation are unchecked.", "our_tests": "These are of samples from all our crystals. Of 62 boundaries searched again, about three times as long and from other seeds, 4 fell by 3 to 5% in energy and no other by over 1%. In 30, grains 1.7 times as thick changed the energy by 1.3% on average (at most 6.5%), and the excess volume by 0.03 Å (10% of its mean). Relaxing 13 again, with no symmetry and the program's own tolerances and test for saddles, left 12 within 0.5%, while one grain of the other transformed. On six, VASP's r²SCAN was within 3% of our DFT code's in the work of separation, and in the energy within 4%, or 0.003 J/m² for a twin of 0.02.", "doubts": ["Some of these results are doubtful; see the notes after them."], "geometry": {"disorientation_deg": 38.9, "lower_grain's_directions": {"x": "[1-10]", "y": "[11-2]"}, "r²SCAN_lattice_constants_A": [4.124, 4.124, 4.124], "in_series": ["the misorientation of the (114) twin, on other planes through [1-10], at 35.3° (the plane's inclination to (114))"]}, "boundary_energy_J_m2": {"r²SCAN": 0.31, "PBEsol": 0.429, "RPBE": 0.252}, "work_of_separation_J_m2": {"r²SCAN": 1.66, "PBEsol": 1.83, "RPBE": 0.96}, "agreement": "The methods agree on the sign of the boundary's energy, and span 57% of r²SCAN's value. The methods agree on the sign of the work of separation, and span 52% of r²SCAN's value.", "r²SCAN_plain_faces": {"about": "r²SCAN relaxed the perfect crystal's slab, 14 Å thick or more and in its smallest repeat, at the flat cut on this plane that the potential found weakest. Where the grains' planes differ, it's the mean of their two slabs. The work to those faces is the work of that cleaving less the boundary's energy.", "work_of_cleaving_the_perfect_crystal_J_m2": 1.98, "work_of_separation_to_those_faces_J_m2": 1.67}, "r²SCAN_form": {"about": "A bond joins atoms within 3.52 Å. An atom is disturbed if its nearest shells, of twelve or more atoms, lie, as a root mean square, over a tenth of the shortest bond from their places in either grain. A hole's radius is the distance from its middle to the nearest nucleus. Counts are for one boundary.", "excess_volume_A3_per_A2": 0.31, "repeat_in_coincidence_cells": 1, "repeat's_area_A2": 22.1, "the_boundary's_plane_is": "no mirror or glide plane", "disturbed_atoms_per_nm2": 54.3, "net_bonds_missing_per_nm2": 18.1, "bonds_cut_in_separation_per_nm2": 27.2, "shortest_distances_A": {"bicrystal": {"Au–Au": 2.76}, "bulk": {"Au–Au": 2.92}}, "roomiest_hole's_radius_A": {"bicrystal": 2.21, "bulk": 2.06}}, "r²SCAN_sites": {"about": "The 12 most disturbed of the boundary's unlike sites, and then the bulk's.", "columns": ["element", "height_over_the_boundary_A", "in_each_repeat", "bonds", "shortest_bond_A", "mean_bond_A", "voronoi_volume_A3", "bader_charge_e"], "rows": [["Au", -1.06, 1, 12, 2.9, 2.92, 17.6, 0.0], ["Au", -1.04, 1, 12, 2.84, 2.92, 17.5, 0.0], ["Au", -0.99, 1, 12, 2.82, 2.94, 17.9, 0.01], ["Au", 1.28, 1, 11, 2.79, 2.89, 17.9, -0.01], ["Au", 1.29, 1, 11, 2.76, 2.9, 18.0, 0.0], ["Au", 1.61, 1, 11, 2.86, 2.95, 19.3, 0.01], ["Au", 3.84, 1, 11, 2.83, 2.95, 19.1, 0.0], ["Au", -3.43, 1, 12, 2.91, 2.92, 17.6, 0.0], ["Au", -3.42, 1, 12, 2.91, 2.92, 17.6, 0.0], ["Au", -3.42, 1, 12, 2.9, 2.92, 17.7, 0.0], ["Au", 3.45, 1, 10, 2.76, 2.84, 17.8, -0.03], ["Au", 4.87, 1, 10, 2.81, 2.89, 19.0, 0.0], ["Au", "bulk", null, 12, 2.92, 2.92, 17.5, 0.0]]}, "r²SCAN_other_forms": [{"repeat_in_coincidence_cells": 1, "boundary_energy_J_m2": 0.31, "excess_volume_A3_per_A2": 0.28}, {"repeat_in_coincidence_cells": 1, "boundary_energy_J_m2": 0.312, "excess_volume_A3_per_A2": 0.28}], "r²SCAN_structure": {"about": "The relaxed bicrystal, in Cartesian Å. One boundary lies at z = 14.99, and the other at about -1.", "cell": [[2.916, 0.0, 0.0], [1.458, 7.577, 0.0], [0.0, 2.016, 29.983]], "atoms": ["Au 2.19 5.47 2.02", "Au 0.73 2.95 2.02", "Au 2.19 0.42 2.03", "Au 2.19 7.15 4.41", "Au 2.19 2.11 4.41", "Au 3.65 4.63 4.42", "Au 0.73 1.26 6.79", "Au 2.19 3.79 6.80", "Au 3.65 6.32 6.80", "Au 0.73 2.95 9.18", "Au 2.19 5.47 9.18", "Au 3.65 8.00 9.18", "Au 2.19 7.16 11.56", "Au 3.65 4.63 11.57", "Au 2.19 2.11 11.57", "Au 3.65 8.00 13.94", "Au 2.19 5.44 13.96", "Au 0.73 2.97 14.00", "Au 3.65 6.22 16.27", "Au 0.73 1.32 16.28", "Au 2.19 3.78 16.60", "Au 2.19 7.19 18.44", "Au 0.73 2.60 18.83", "Au 3.65 5.24 19.86", "Au 3.65 8.19 20.61", "Au 2.19 3.34 21.34", "Au 2.19 6.25 22.24", "Au 2.19 8.98 22.97", "Au 0.73 4.35 23.72", "Au 3.65 6.99 24.74", "Au 2.19 2.41 25.13", "Au 2.19 5.81 26.98", "Au 3.65 8.27 27.30", "Au 0.73 3.37 27.31", "Au 3.65 6.62 29.58", "Au 2.19 4.15 29.62", "Au 2.19 9.17 29.64"]}, "notes_on_the_results": {"doubts": ["With all its atoms free, the cleaved cell's thin grains or its second boundary changed, and r²SCAN's work of separation was 1.64 J/m². So the half of it around that boundary was held, which can leave the work a few per cent high.", "The grains are distorted even in their middles (an atom's neighbours lie up to 0.15 Å from their places), so the two boundaries interact. ", "Its other forms may differ from it only in their grains' thickness."]}, "run_times": ["search for the boundary's low forms, on the learned potential NEP89 (in LAMMPS) and the learned potential PET-MAD, 2 runs: 297 to 385 s each on 16 vCPUs (AMD EPYC).", "r²SCAN relaxation of the bulk, in our DFT code (1 atoms): 11 s on 16 vCPUs (AMD EPYC).", "r²SCAN relaxation of one form of the boundary, with single points of it and of the perfect crystal, in our DFT code, 3 runs (37 to 41 atoms): 458 to 689 s each on 16 vCPUs (Intel Xeon 6975P-C, Intel Xeon Platinum 8259CL).", "r²SCAN single points of the bicrystal and the perfect crystal, in our DFT code, 3 runs (19 to 41 atoms): 847 to 2,803 s each on 16 vCPUs (AMD EPYC 9755, Intel Xeon, Intel Xeon Platinum 8488C).", "search for the weakest cut, on the learned potential PET-MAD, 2 runs (37 atoms): 28 to 57 s each on 16 vCPUs (AMD EPYC, Intel Xeon).", "r²SCAN relaxation and single point of the cleaved cell, in our DFT code, 4 runs (37 atoms): 558 to 1,289 s each on 16 vCPUs (AMD EPYC, AMD EPYC 9755, Intel Xeon, Intel Xeon Platinum 8488C).", "PBEsol relaxation of the bulk, in our DFT code (1 atoms): 11 s on 16 vCPUs (AMD EPYC).", "PBEsol single points of the bicrystal and the perfect crystal, in our DFT code (19 atoms): 524 s on 16 vCPUs (AMD EPYC).", "PBEsol single point of the cleaved cell, in our DFT code (37 atoms): 663 s on 16 vCPUs (Intel Xeon).", "RPBE relaxation of the bulk, in our DFT code (1 atoms): 11 s on 16 vCPUs (AMD EPYC).", "RPBE single points of the bicrystal and the perfect crystal, in our DFT code (19 atoms): 561 s on 16 vCPUs (AMD EPYC).", "RPBE single point of the cleaved cell, in our DFT code (37 atoms): 502 s on 16 vCPUs (Intel Xeon).", "search for the perfect crystal's weakest flat cut, on the learned potential PET-MAD (6 atoms): 21 s on 8 vCPUs (AMD EPYC).", "r²SCAN relaxation and single point of the cleaved cell, in our DFT code, 2 runs (6 to 18 atoms): 122 to 739 s each on 8 vCPUs (Intel Xeon)."]}